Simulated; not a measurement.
{"step": "AlI3* + ScI3* → AlI4* + ScI2*", "face": "Al₃Sc(111)", "about": "Part of a network of reactions for the thermal atomic layer deposition of Al3Sc on itself. The slab was cut from the crystal at rev-vdW-DF2's lattice (a = 4.094 Å), and is 7.3 Å thick, with its lowest 50% of atoms held and Al and Sc outermost. In rev-vdW-DF2 it had the lowest surface energy of 9 endings of 5 low-index faces that aren't polar, each in its smallest cell, at chemical potentials midway between those of the film's equilibria with its two neighbouring solids. In rev-vdW-DF2's tests of this slab with Cl, CO and an adatom, a finer k-mesh than the energies' moved an energy of adsorption by up to 0.03 eV (2.3%), a wider cell (where the site was the same) by 0.04 eV (2.8%), and more held layers by 0.11 eV (7.6%), where the percentages are of those energies' mean size.", "method": "Plane-wave PAW DFT in our DFT code. rev-vdW-DF2 made the structures and vibrations, from starts that learned potentials proposed, and r²SCAN+rVV10, optB88-vdW and RPBE are single points on those structures. optB88-vdW is close kin to rev-vdW-DF2, so their agreement shows little, and RPBE has no dispersion, so it binds large fragments too weakly. A star marks what is adsorbed. Each fragment is alone in its cell on a clean face, where a film that grows is crowded and rough. Energies are electronic, with no zero-point energy unless they say so. The slab is Al48Sc16, with its lowest 32 atoms held, in a cell of 1.16 nm² by 25 Å, with a dipole correction. Its k-mesh is 2×2 shifted for structures and 3×3 shifted for energies, which are extrapolated from a Gaussian smearing of 0.2 eV. Each energy had a search for lower electronic states. rev-vdW-DF2's also tested for a magnet, and the other methods have spin only where it found one. Wavenumbers are with the slab held still, so by the reduced mass the stretch of a bond to one of its atoms is too low, by up to about half where that atom is much the lighter. Reactants and products are each at their lowest found, and apart, from runs that aren't among those timed here. For a metal complex that any cycle doses, a whole silane, H2, O2, O3 and N2O, that is only among the forms in which it lands from the gas. Atoms count as bonded within 1.22 times the sum of their covalent radii plus 0.1 Å, and hollows of different stacking aren't told apart.", "search": "The learned potential PET-MAD began 36 scans and 80 guesses with the bonds half made, and refined the lowest. Another learned potential climbed from 32 copies of the lowest tops. DFT tried 1 of the lowest paths, and a lower one may exist. Moves between sites and conformers are taken to be faster than the step. One calculator jumped between all these structures, which is the likely cause of any warning on its trajectory's energy.", "known_errors": ["Against 15 barriers of small molecules on Ru, Rh, Ir and NiAl, derived from measurements (three are those of functionals that match molecular beams, one of them RPBE), the mean absolute error was 0.41 eV (46% of the mean size) in rev-vdW-DF2, 0.50 (55%) in r²SCAN+rVV10, 0.35 (39%) in optB88-vdW and 0.16 (18%) in RPBE. On average rev-vdW-DF2 put the 7 from the gas 0.56 eV (77%) too low, the 5 splittings on the surface 0.29 eV (31%) too low and the 3 recombinations 0.28 eV (22%) too high. In rev-vdW-DF2, 29 differences between them of over 0.2 eV (0.87 on average) were 58% off, and 86% had the right sign. So rev-vdW-DF2 missed our pass mark (0.2 eV and 25%, with differences under 50% off and 85% right in sign). RPBE met it. Trends between faces are barely tested. No measured case had a halogen, a precursor or a large ligand, or was on Mo or a silicide.", "In all 26 whole reactions that were checked against tabulated enthalpies (of metal halides, carbonyls and RuO₄), all four methods put the way from the gaseous precursor to the film too far uphill, by a mean 1.6 to 1.9 eV a molecule (47% to 57% of the mean size). Their spread doesn't show this error, and how it's shared among the steps is unknown.", "A random 162 steps were searched again on PET-MAD alone, about three times as hard and from another seed. In rev-vdW-DF2 its top was over 0.1 eV lower (about 14% of a typical barrier) in 24, and that much higher in 11. Only 10 of the lower ones were converged saddles that lead to the products, and those were at most 0.5 eV lower.", "As a test of the program alone, VASP made r²SCAN+rVV10 single points on the same structures for 1099 steps of smaller fragments without spin. Its barriers differed from our DFT code's by a mean 0.004 eV (0.6% of their mean size), and by at most 0.03."], "outcome": "On the lowest proposed path DFT couldn't converge this step's saddle, so the barrier is only an estimate, which may be too high or too low. The top is no stationary point: DFT relaxed it with its reacting coordinates held where PET-MAD's path was highest, and with springs on any other bond within the adsorbate that was about to part. ", "reaction_energy_eV": {"rev-vdW-DF2": 1.68, "r²SCAN+rVV10": 1.69, "optB88-vdW": 1.63, "RPBE": 1.41, "range": "0.28 eV, 17% of their mean size (0.06 eV without RPBE)", "signs": "agree"}, "in_rev-vdW-DF2": {"apart": {"AlI3*": "Al to 2 Al and 1 Sc; I to 1 Sc (×3)", "ScI3*": "Sc to 3 Al; I to 1 Sc (×3)", "AlI4*": "I to 1 Sc (×3)", "ScI2*": "Sc to 3 Al; I to 1 Sc (×2)"}, "at_the_top": {"bonds_to_the_slab_Å": {"Al1–Al(s)": [2.74, 2.8, 2.84], "I2–Al(s)": [2.91, 3.25], "I2–Sc(s)": [3.09], "I4–Sc(s)": [3.05], "Sc5–Al(s)": [2.81, 2.95, 3.0], "I6–Al(s)": [2.91], "I6–Sc(s)": [2.96], "I7–Sc(s)": [3.01], "I8–Al(s)": [3.01], "I8–Sc(s)": [3.19]}, "own_bonds_Å": {"Al1–I2": 3.13, "Al1–I3": 2.79, "Al1–I4": 2.75, "I3–Sc5": 2.9, "Al1–I6": 3.2, "Sc5–I7": 2.81, "Sc5–I8": 2.86}, "bader_charge_e": -1.47, "bader_charges_e": {"Al1": 0.87, "I2": -0.62, "I3": -0.65, "I4": -0.67, "Sc5": 1.44, "I6": -0.63, "I7": -0.61, "I8": -0.6}, "work_function_eV": {"clean": 4.43, "with_it": 4.61}, "d_band_centre_of_the_bonded_atoms_when_clean_eV": 1.95, "largest_move_of_a_slab_atom_Å": 0.28, "wavenumbers_cm-1": "32i 18 25 30 33 37 46 48 51 54 60 65 68 72 77 80 88 92 116 182 192 206 211 250", "structure_Å": "Al1 0.00 0.00 2.03; I2 -1.63 -2.63 2.51; I3 -1.50 0.91 4.21; I4 2.23 -1.25 3.04; Sc5 -3.47 1.61 2.20; I6 1.21 2.93 2.46; I7 -5.44 3.48 2.90; I8 -4.99 -0.78 2.56; Al(s) -0.26 -1.61 -0.25; Al(s) -1.67 0.89 -0.09; Al(s) 1.19 0.90 -0.27; Sc(s) -3.18 -1.57 0.05; Al(s) -1.62 -4.14 0.02; Sc(s) 2.57 -1.56 0.02; Al(s) -3.08 3.42 -0.11; Al(s) -4.59 0.96 -0.30; Sc(s) -0.24 3.41 -0.07; Al(s) 2.75 3.37 0.03; Sc(s) -5.96 3.40 -0.06; Al(s) -6.14 -1.62 -0.09"}}, "notes": ["In rev-vdW-DF2, r²SCAN+rVV10, optB88-vdW, RPBE the top lies below the reactants or the products, so the barrier is only the rise to the higher of those."], "run_times": ["a search for a fragment's poses with the learned potential PET-MAD (68 atoms): 763 s on 16 vCPUs (AMD EPYC).", "a search for a step's saddles with the learned potential PET-MAD (72 atoms): 2,754 s on 16 vCPUs (AMD EPYC).", "rev-vdW-DF2 search for a saddle and its ends in our DFT code, with the learned potential PET-MAD choosing the steps (72 atoms): 938 s on 16 vCPUs (AMD EPYC).", "rev-vdW-DF2 relaxation of a slab in our DFT code (64 atoms): 17 s on 16 vCPUs (AMD EPYC).", "rev-vdW-DF2 single point on a slab in our DFT code, with a search for lower electronic states, 3 runs (64 to 72 atoms): 14 to 118 s each on 16 vCPUs (AMD EPYC).", "r²SCAN+rVV10 single point on a slab in our DFT code, with a search for lower electronic states, 2 runs (64 to 72 atoms): 59 to 77 s each on 16 vCPUs (AMD EPYC).", "optB88-vdW single point on a slab in our DFT code, with a search for lower electronic states, 2 runs (64 to 72 atoms): 23 to 38 s each on 16 vCPUs (AMD EPYC).", "RPBE single point on a slab in our DFT code, with a search for lower electronic states, 2 runs (64 to 72 atoms): 12 to 24 s each on 16 vCPUs (AMD EPYC).", "searches for saddles and their ends with a learned potential, and not DFT (72 atoms): 35 s on one shared H100.", "rev-vdW-DF2 force constants of an adsorbate by finite differences in our DFT code, 2 runs (72 atoms): 185 to 283 s each on 16 vCPUs (AMD EPYC)."]}